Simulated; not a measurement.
{"formula": "SrRhPdSn2", "space_group": "P4/nmm", "property": "Bader charges", "method": {"name": "r²SCAN, with Bader's analysis of the density", "program": "our DFT code", "known_error": "In our tests on over 100 crystals, our DFT code's and VASP's mean charges of an element differed by 0.01 e in the median, and by about 0.3 e at most, in perchlorates, where our DFT code's match a calculation with all the electrons."}, "notes": ["A Bader charge is not an oxidation state: in a salt it's usually smaller, and in an alloy it also counts how the atoms share the space.", "Our own script averages the atoms' charges, and gives any maximum of the density on a bond between two like atoms of a non-metal or metalloid to those atoms.", "Electrons between the atoms, as in an electride, count as an atom's unless the density has a maximum there.", "The values leave out spin–orbit coupling."], "structure": {"origin_choice": 2, "cell": {"a": 4.707, "c": 10.286}, "sites": [["Sr", "2c", 0.25, 0.25, 0.2439], ["Rh", "2c", 0.25, 0.25, 0.6236], ["Pd", "2a", 0.75, 0.25, 0], ["Sn", "2b", 0.75, 0.25, 0.5], ["Sn", "2c", 0.25, 0.25, 0.8759]], "relaxed_in": "r²SCAN", "starting_structure": "a calculated one from the Open Quantum Materials Database"}, "values": {"mean_charges_e": {"Sr": 1.42, "Rh": -1.09, "Pd": -0.78, "Sn": 0.22}, "mean_basin_volumes_Å3": {"Sr": 19.2, "Rh": 24.9, "Pd": 23.1, "Sn": 23.3}}, "ground_state": {"method": "r²SCAN", "program": "our DFT code", "energy_above_hull_meV_per_atom": 3, "magnetic_order": "none"}, "run_times": {"this_property": ["Our DFT code, r²SCAN single point with Bader charges (10 atoms, 384 k-points): 23 s on 4 vCPUs (AMD EPYC)."]}}